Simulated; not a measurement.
{"fragment": "IrF2", "formula": "IrF2", "face": "Ir(211)", "about": "Part of a network of reactions for the thermal atomic layer deposition of Ir on itself. The slab was cut from the crystal at rev-vdW-DF2's lattice (a = 3.859 Å), and is 8.5 Å thick, with its lowest 50% of atoms held. It has (111) terraces three atoms wide, between (100) steps. In rev-vdW-DF2's tests of this slab with Cl, CO and an adatom, a finer k-mesh than the energies' moved an energy of adsorption by up to 0.008 eV (0.4%), a wider cell (where the site was the same) by 0.009 eV (0.5%), and more held layers by 0.02 eV (1.2%), where the percentages are of those energies' mean size.", "method": "Plane-wave PAW DFT. rev-vdW-DF2 made the structures and vibrations, from starts that learned potentials proposed, and r²SCAN+rVV10, optB88-vdW and RPBE are single points on those structures. optB88-vdW is close kin to rev-vdW-DF2, so their agreement shows little, and RPBE has no dispersion, so it binds large fragments too weakly. A star marks what is adsorbed. Each fragment is alone in its cell on a clean face, where a film that grows is crowded and rough. Energies are electronic, with no zero-point energy unless they say so. The slab is Ir72, with its lowest 36 atoms held, in a cell of 1.09 nm² by 25 Å, with a dipole correction. Its k-mesh is 2×2 shifted for structures and 3×3 shifted for energies, which are extrapolated from a Gaussian smearing of 0.2 eV. Each energy had a search for lower electronic states. rev-vdW-DF2's also tested for a magnet, and the other methods have spin only where it found one. Free molecules and solids were relaxed in rev-vdW-DF2 too, in cells and meshes of their own, and each method has one cutoff for them and the slab. Atoms count as bonded within 1.22 times the sum of their covalent radii plus 0.1 Å, and hollows of different stacking aren't told apart. Wavenumbers are with the slab held still, so by the reduced mass the stretch of a bond to one of its atoms is too low, by up to about half where that atom is much the lighter.", "search": "The learned potential PET-MAD relaxed 112 starts, which were made by docking it at random sites. It then tried 64 changes to the lowest. Another learned potential relaxed 144 more starts. DFT relaxed 3 of the proposed structures.", "known_errors": ["Against 9 binding energies of H, O and small molecules on Ru, Rh and Ir, derived from measurements, the mean absolute error was 0.33 eV (29% of the mean size) in rev-vdW-DF2, 0.49 (43%) in r²SCAN+rVV10, 0.33 (29%) in optB88-vdW and 0.29 (25%) in RPBE. In rev-vdW-DF2, all of them were too strong. RPBE's error is mostly that of NH₃ and two alkanes, which it binds too weakly or not at all. In rev-vdW-DF2, 7 differences between them of over 0.2 eV (0.61 on average) were 25% off, and 100% had the right sign. So rev-vdW-DF2 missed our pass mark (0.2 eV and 25%, with differences under 50% off and 85% right in sign). Trends between faces are barely tested. No measured case had a halogen, a precursor or a large ligand, or was on Mo or a compound.", "In all 26 whole reactions that were checked against tabulated enthalpies (of metal halides, carbonyls and RuO₄), all four methods put the way from the gaseous precursor to the film too far uphill, by a mean 1.6 to 1.9 eV a molecule (47% to 57% of the mean size). Their spread doesn't show this error, and how it's shared among the steps is unknown.", "A random 75 early fragments were searched again, about three times as hard and from another seed. In rev-vdW-DF2 that found a state over 0.1 eV lower (3% of a mean formation energy) in 6 of them, by at most 0.8 eV. The larger ones among them had had about 50 to 65 starts on PET-MAD, where later ones have 112."], "first_starts_that_became_something_else_on_PET-MAD": {"IrF* + F*": 41}, "formation_energy_eV": {"reaction": "Ir(solid) + 2 HF(g) → IrF2* + H2(g)", "rev-vdW-DF2": 0.2, "r²SCAN+rVV10": -0.1, "optB88-vdW": 0.06, "RPBE": 0.63, "range": "0.73 eV, 295% of their mean size (0.30 eV without RPBE)", "signs": "differ"}, "in_rev-vdW-DF2": {"bonded": "Ir to 5 Ir; F to 1 Ir", "bonds_to_the_slab_Å": {"Ir1–Ir(s)": [2.52, 2.52, 2.62, 2.62, 3.08], "F3–Ir(s)": [2.16]}, "own_bonds_Å": {"Ir1–F2": 1.91, "Ir1–F3": 2.14}, "bader_charge_e": -0.52, "bader_charges_e": {"Ir1": 0.62, "F2": -0.54, "F3": -0.6}, "work_function_eV": {"clean": 5.53, "with_it": 6.13}, "d_band_centre_of_the_bonded_atoms_when_clean_eV": -2.1, "largest_move_of_a_slab_atom_Å": 0.1, "wavenumbers_cm-1": "67 85 103 129 132 155 270 354 582", "poses_and_their_eV_above_it_on_the_structures_mesh": [["Ir to 5 Ir; F to 1 Ir", 0.0], ["Ir to 5 Ir", 0.06]], "structure_Å": "Ir1 0.00 0.00 0.88; F2 -0.10 -0.12 2.78; F3 1.31 1.60 1.42; Ir(s) -0.81 1.18 -1.32; Ir(s) 1.32 -0.56 -1.32; Ir(s) 1.69 2.06 -0.65; Ir(s) -2.29 -0.61 0.02; Ir(s) -0.14 -2.36 0.02"}, "doubts": ["Some of these results are doubtful; see the notes after them."], "notes_on_the_results": {"doubts": ["In DFT 1 of its 3 starts didn't stay whole, and the lowest of those became IrF* + F*, so this minimum may be a high and short-lived one, whose energy is no guide to how strongly the face binds it."]}, "run_times": ["a search for a fragment's poses with the learned potential PET-MAD (75 atoms): 497 s on 16 vCPUs (AMD EPYC).", "relaxations with a learned potential, and not DFT (75 atoms): 20 s on one shared H100.", "rev-vdW-DF2 relaxation of a slab, 4 runs (72 to 75 atoms): 37 to 172 s each on 16 vCPUs (AMD EPYC).", "rev-vdW-DF2 single point on a slab, with a search for lower electronic states, 4 runs (72 to 75 atoms): 23 to 1,071 s each on 16 vCPUs (AMD EPYC, Intel Xeon).", "r²SCAN+rVV10 single point on a slab, with a search for lower electronic states, 2 runs (72 to 75 atoms): 120 to 209 s each on 16 vCPUs (AMD EPYC).", "optB88-vdW single point on a slab, with a search for lower electronic states, 2 runs (72 to 75 atoms): 48 to 51 s each on 16 vCPUs (AMD EPYC).", "RPBE single point on a slab, with a search for lower electronic states, 2 runs (72 to 75 atoms): 37 to 46 s each on 16 vCPUs (AMD EPYC).", "rev-vdW-DF2 force constants of an adsorbate by finite differences in the DFT code (75 atoms): 308 s on 16 vCPUs (AMD EPYC)."]}